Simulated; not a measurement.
{"formula": "Ba3V2O8", "space_group": "R-3m", "property": "the electronic and static permittivities, Born charges and optical vibrations at Γ", "method": {"name": "the dielectric response, starting from the crystal as relaxed in r²SCAN+D3", "program": "our DFT code", "run_in": "r²SCAN+D3", "as_run": ["Our DFT code calculated the response to a field and the vibrations at Γ by perturbation theory in r²SCAN+D3, for the relaxed crystal."], "by_quantity": ["birefringence: r²SCAN+D3, of the electrons alone, at long wavelengths; in size", "refractive index: r²SCAN+D3, of the electrons alone, at long wavelengths"], "in_general": "Perturbation theory gives the electronic permittivity and, except in most magnets, the Born charges. Where it can't take the ground state's functional, another stands in. Harmonic vibrations give the ions' part. Against measurements, r²SCAN's electronic permittivity was typically 5% off (HSE06's 2%), at worst 31% high or 66% low, and the top frequency 3%. Across 120 crystals, r²SCAN's static permittivity was typically 4% off below 20, and 21% above. Our DFT code gives the electrons' response and force constants. A repeat uses VASP. Our own scripts take slopes where runs give only forces or Berry phases, impose symmetry and sum rules, find the modes, and apply Gonze and Lee's formulas."}, "notes": ["Our DFT code calculated the response to a field and the vibrations at Γ by perturbation theory in r²SCAN+D3, for the relaxed crystal."], "values": {"electronic_permittivity": 3.71, "static_permittivity": 18.4, "refractive_index": 1.926, "birefringence": 0.011, "lowest_optical_vibration_at_Γ_in_cm⁻¹": 43, "highest_vibration_at_Γ_without_the_longitudinal_shift_in_cm⁻¹": 876, "highest_vibration_at_Γ_with_the_longitudinal_shift_in_cm⁻¹": 939}, "structure": {"cell": {"a": 5.761, "c": 21.29}, "sites": [["Ba", "3a", 0, 0, 0], ["Ba", "6c", 0, 0, 0.205], ["V", "6c", 0, 0, 0.4072], ["O", "6c", 0, 0, 0.3275], ["O", "18h", 0.1615, 0.8385, 0.5656]], "relaxed_in": "r²SCAN+D3", "starting_structure": "a measured one from the Crystallography Open Database"}, "notes_on_the_results": {"notes": ["Electronic permittivity ε∞, with the ions held: 3.69 in the plane of a and b and 3.74 along c, with a mean of 3.71. Well below the gap and above the vibrations, the mean gives a refractive index of 1.926, and the birefringence is 0.011, with the higher index for a field along c.", "Born charges in e, as means over directions: Ba1 +2.75, Ba2 +3.04 (principal values +2.82, +2.82 and +3.48), V +3.39, O1 −1.83 (principal values −3.50, −0.99 and −0.99), O2 −1.99 (principal values −3.32, −1.34 and −1.32).", "Static permittivity, with the ions free and the cell held: 22.5 in the plane of a and b and 10.0 along c, with a mean of 18.4. Of the 14.6 that the ions add to the mean, 6.09 comes from the vibration at 43 cm⁻¹ (kinetic energy 66% Ba and 32% O), 4.70 from that at 108 cm⁻¹ (52% Ba, 36% O and 12% V) and 1.67 from that at 168 cm⁻¹ (36% Ba, 33% O and 31% V). The polar vibrations' mean frequency, weighted by what each adds and taken over inverse squares, is 62 cm⁻¹.", "Optical vibrations at Γ, without the longitudinal shift, run from 43 to 876 cm⁻¹, and number 36. The lowest one's kinetic energy is 66% Ba and 32% O, and the highest one's 95% O. With the field that a long polar wave brings, the highest frequency in any direction is 939 cm⁻¹, and that vibration's kinetic energy is 72% O and 27% V."]}, "run_times": {"this_calculation": ["Our DFT code, r²SCAN+D3 DFPT Γ-point phonons, permittivity and Born charges with their ground state (13 atoms, 4×4×4 k-mesh, further k-points of its own for the field's response): 12 s on 16 vCPUs (AMD EPYC)."]}}